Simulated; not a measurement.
{"formula": "Sc4Ir2Pd", "space_group": "R-3m", "property": "Mössbauer parameters", "of": {"nucleus": "193Ir"}, "method": {"name": "r²SCAN", "program": "dft", "known_error": "These runs use's own PAW data, which differ from the ground state's."}, "notes": ["Spin–orbit coupling is left out, which can move the gradients at and beside Ir. In our tests it moved some heavy elements' by next to nothing, and Bi's in Bi₂Se₃ by over half."], "values": {"sites": {"Ir": {"isomer_shift_mm_per_s": 2.46, "quadrupole_splitting_mm_per_s": -0.05}}}, "structure": {"cell": {"a": 4.545, "c": 22.129}, "sites": [["Sc", "6c", 0, 0, 0.1283], ["Sc", "6c", 0, 0, 0.3796], ["Ir", "6c", 0, 0, 0.2515], ["Pd", "3a", 0, 0, 0]], "relaxed_in": "r²SCAN", "starting_structure": "a calculated one from the Alexandria database"}, "ground_state": {"method": "r²SCAN", "program": "dft", "energy_above_hull_meV_per_atom": 0, "magnetic_order": "none"}, "notes_on_the_results": {"notes": ["The parameters are for atoms at rest. Velocities are for the γ ray of 73 keV. The splitting has the sign of eQVzz, for the ground level's tabulated quadrupole moment Q of +751 mb (Stone, IAEA, INDC(NDS)-0833, 2021).", "At Ir, a coarser mesh of k-points changes the quadrupole splitting by 0.02 mm/s.", "So its gradient, in 10²¹ V/m², isn't given as a value: Vzz = −0.33 along c (towards a neighbouring Sc) and η = 0.", "By Löwdin's projections in the DFT code, Ir's d orbitals hold 8.21 electrons, and dxy + dx²−y² − (dxz + dyz)/2 − dz² is +0.01, with z along the axis of Vzz. These counts move charge from anions to cations, so they compare only between sites with like neighbours, and to about 0.03 electron. A positive imbalance makes Vzz more positive, but uneven p orbitals, which aren't counted, often outweigh it.", "The isomer shift is against Ir metal, from the density at the nucleus by a straight line that is fitted to the measured shifts of 7 sites. So few sites make the known error itself unsure, and five of them are complex ions, which we calculated in salts of our own choice."]}, "run_times": {"this_property": ["r²SCAN single point with electric field gradients (7 atoms, 2,916 k-points): 62 s on 4 vCPUs (Intel Xeon).", "r²SCAN single point with electric field gradients on a coarser k-mesh as a check (7 atoms, 1,372 k-points): 64 s on 4 vCPUs (Intel Xeon).", "r²SCAN single point (7 atoms, 864 k-points): 22 s on 4 vCPUs (AMD EPYC).", "Together these used 9.9 vCPU-minutes."]}}